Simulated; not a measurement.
{"property": "XPS core-level shifts at a defect", "host": "Hf₀.₅Zr₀.₅O₂ in hafnia's polar orthorhombic form, with Hf and Zr in alternate (001) planes", "formula": "HfZrO4", "space_group": "Pc", "defect": "N on a site of O next to Sr on a site of Hf", "symbol": "N_O–Sr_Hf(+1)", "charge": 1, "series": ["Core-level shifts of N in Hf₀.₅Zr₀.₅O₂ in hafnia's polar orthorhombic form, with Hf and Zr in alternate (001) planes", "Core-level shifts of Sr in Hf₀.₅Zr₀.₅O₂ in hafnia's polar orthorhombic form, with Hf and Zr in alternate (001) planes", "Core-level shifts of the host's atoms around a guest on a site of O next to Sr on a site of Hf in Hf₀.₅Zr₀.₅O₂ in hafnia's polar orthorhombic form, with Hf and Zr in alternate (001) planes"], "method": "Every value is calculated by DFT, and not measured, in the plane-wave PAW program VASP 6.6.1. The cell has 144 sites, on a lattice from r²SCAN in our DFT code, with one mean-value k-point, a cutoff of 410 eV and the PAW files Hf_sv_GW, N, O, Sr_sv and Zr_sv. The start is the lowest state of this charge in an earlier search of many sites, shapes and spins, in r²SCAN and HSE06. Its relaxation is in the meta-GGA r²SCAN, as a closed shell. That state's bonds, charges and core levels are used to choose at most three atoms, within 5.5 Å of the defect. On that structure, r²SCAN, the screened hybrid HSE06 and the GGA PBEsol give each one's binding energy as the difference of two total energies (ΔSCF), without and with a whole core hole. Its electron leaves the cell, the valence electrons relax, and the atoms and the other core electrons are held. The hole has no spin, and there is no spin–orbit coupling. Such an energy holds a constant of the PAW file, so only its shift is given, from a reference in the same supercell. Our own code aligns each cell with the perfect one by its far atoms' core levels, and takes out the potential of a charged defect's images, as Kumagai and Oba's point charges (Phys. Rev. B 89, 195205) in the crystal's calculated static permittivity. Bader charges are from critic2, with the smooth valence density summed in the whole density's basins, so they can differ from all-electron ones. The warm-ups start from neutral atoms' density, which in a charged cell draws a harmless warning from VASP's mixer (BRMIX).", "definitions": "A positive shift is to a higher binding energy. It's that between two peaks of one sample, with one Fermi level, in the limit of few defects. A defect that moves the Fermi level also moves all the peaks together, which isn't counted. A charged defect's own potential is counted, with no screening by free carriers or by a nearby defect of the other sign. The initial-state part is from the Kohn–Sham core level in the ground state, and the screening part is the rest, which is negative where the electrons screen the hole better than at the reference. The final state is the one that an SCF with a closed shell reached, and there are no satellites, widths or intensities. Few atoms lie beside a dilute defect, so a shift doesn't show that its peak could be seen. A small v is a vacancy.", "lab_check": "This method missed its lab check, whose mark was a mean miss of 25%. On 36 shifts of a host's atom with one or two known bonds changed, r²SCAN's mean miss was 0.63 eV, or 56% of the measured shifts' mean size (59% in HSE06 and 52% in PBEsol). Of the 34 that were measured at 0.3 eV or more, it gave 33 the right sign and 1 almost no shift, but it gave the smaller shift of Si–H in silicon the wrong sign. All are lines of O, C, Si, Ge or As, so no metal's line was checked, and none was measured at a lone defect in a bulk crystal. They are of the same bond at a surface, at an interface or in a film, where its strain, screening and charge differ. Our shift was too large in 13 of the 14 where our defect was charged (mostly O–H), and too small in 15 of the 22 where it was neutral. On 6 shifts between two forms of a guest, mostly in heavily doped or implanted samples, r²SCAN's mean miss was 2.55 eV (89%), with every sign right. Most of that miss is from two shifts in SiO₂ between forms of opposite charge, which it made about 2.5 times too large.", "known_error": "In our tests in r²SCAN, a cell about twice as large moved 35 shifts at 16 charged defects by a mean 0.02 eV (1.5% of their mean size) and at most 0.08, and 12 shifts at 6 neutral ones by a mean 0.04 eV (6%) and at most 0.15, at a deep defect in silicon. A cutoff of 600 eV with harder PAW files for the light elements moved 20 shifts by a mean 0.01 eV (0.7%). Like atoms' core levels in the perfect cells differ by up to 0.04 eV, and mostly by under 0.01, so a shift of under 0.1 eV means little. Searching 61 defects again, with three times the random moves, found a lower state at 7 of their 183 stable charges (4%).", "lines": [{"line": "N 1s", "atom": "N1", "which": "the defect's own N", "neighbours_in_r²SCAN": "2 O at 1.46 to 1.47 Å, 1 Zr at 2.20 Å, 1 Sr at 2.41 Å and 1 Hf at 2.54 Å", "Bader_charge_in_r²SCAN_e": -0.28, "against": "the line of N_O(-1) in the same crystal", "shift_eV": {"r²SCAN": 5.75, "HSE06": 5.88, "PBEsol": 5.46}, "agreement_between_methods": "The three methods agree on the sign. They span 0.42 eV, or 7% of their mean size.", "parts_in_r²SCAN_eV": {"initial_state": 5.12, "screening": 0.63}, "alignment_and_images_included_in_r²SCAN_eV": 0.23, "reference_sites_in_r²SCAN": [{"neighbours": "2 Hf at 2.09 to 2.18 Å, 2 Zr at 2.10 to 2.17 Å and 4 O at 2.57 to 2.69 Å", "Bader_charge_e": -1.66}]}, {"line": "Sr 3d", "atom": "Sr2", "which": "the defect's own Sr", "neighbours_in_r²SCAN": "7 O at 2.27 to 2.81 Å and 1 N at 2.41 Å", "Bader_charge_in_r²SCAN_e": 1.59, "against": "the line of Sr_Hf(-2) in the same crystal", "shift_eV": {"r²SCAN": 1.21, "HSE06": 1.25, "PBEsol": 1.14}, "agreement_between_methods": "The three methods agree on the sign. They span 0.11 eV, or 9% of their mean size.", "parts_in_r²SCAN_eV": {"initial_state": 1.23, "screening": -0.02}, "alignment_and_images_included_in_r²SCAN_eV": 0.43, "reference_sites_in_r²SCAN": [{"neighbours": "8 O at 2.26 to 3.09 Å", "Bader_charge_e": 1.58}]}, {"line": "O 1s", "atom": "O3", "which": "the O whose bonds the defect changes most, or one of several such, which is on or near a site of its own, 1.5 Å from the nearest part of the defect", "neighbours_in_r²SCAN": "1 N at 1.46 Å, 1 Hf at 2.10 Å, 1 Zr at 2.31 Å and 1 Sr at 2.49 Å", "Bader_charge_in_r²SCAN_e": -0.91, "against": "the line of O on the same kind of site in the perfect crystal", "shift_eV": {"r²SCAN": 2.41, "HSE06": 2.47, "PBEsol": 2.34}, "shift_from_the_mean_line_of_all_its_sites_eV": {"r²SCAN": 2.19, "HSE06": 2.23, "PBEsol": 2.12}, "agreement_between_methods": "The three methods agree on the sign. They span 0.13 eV, or 5% of their mean size.", "parts_in_r²SCAN_eV": {"initial_state": 2.26, "screening": 0.15}, "alignment_and_images_included_in_r²SCAN_eV": 0.1, "reference_sites_in_r²SCAN": [{"share": 0.25, "neighbours": "2 Hf at 2.12 to 2.24 Å and 2 Zr at 2.15 to 2.26 Å", "Bader_charge_e": -1.34, "shift_from_the_mean_eV": 0.21}, {"share": 0.25, "neighbours": "2 Hf at 2.13 to 2.25 Å and 2 Zr at 2.13 to 2.26 Å", "Bader_charge_e": -1.34, "shift_from_the_mean_eV": 0.23}, {"is_this_atom's": true, "share": 0.25, "neighbours": "2 Hf at 2.04 to 2.13 Å and 1 Zr at 2.17 Å", "Bader_charge_e": -1.32, "shift_from_the_mean_eV": -0.22}, {"share": 0.25, "neighbours": "2 Zr at 2.04 to 2.16 Å and 1 Hf at 2.13 Å", "Bader_charge_e": -1.32, "shift_from_the_mean_eV": -0.22}]}], "structure_in_r²SCAN": {"shape": "One N lies between the sites, with 2 O at 1.46 to 1.47 Å, 1 Zr at 2.20 Å, 1 Sr at 2.41 Å and 1 Hf at 2.54 Å. One Sr lies on a 7-fold site of Hf, with 7 O at 2.27 to 2.81 Å and 1 N at 2.41 Å. A 3-fold site of O is empty, 1.52 Å from the N and 1.87 Å from the Sr. Those two atoms are 2.41 Å apart. The empty site of O is of kind 3 of 4, which has 2 Hf at 2.04 to 2.13 Å and 1 Zr at 2.17 Å in the perfect crystal.", "largest_force_eV_per_Å": 0.03, "triplet_above_the_closed_shell_at_this_structure_and_k_point_eV": 3.58, "nearest_and_most_shifted_atoms": {"columns": "atom, x, y and z (Å from the defect's middle), Bader charge (e), and initial-state shift (eV; Hf 4f, N 1s, O 1s, Sr 3d and Zr 3d) from its own site in the perfect crystal, or for one of the defect's own atoms from its reference", "rows": ["N1 0.708 0.891 -0.345 -0.28 +5.12", "Sr2 -0.007 -1.226 0.553 +1.59 +1.23", "O3 1.891 0.034 -0.445 -0.91 +2.26", "O4 1.202 2.238 -0.677 -0.96 +2.49", "Zr5 -0.143 1.366 -2.318 +2.58 -0.03", "O6 -1.354 -2.491 1.880 -1.32 -0.26", "O7 -1.383 2.445 -0.786 -1.35 +0.38", "Hf8 -2.593 1.444 0.576 +2.60 +0.13", "O9 0.818 -0.283 2.611 -1.29 -0.29", "O10 -1.514 -2.465 -0.862 -1.33 -0.16", "O11 1.367 -2.745 -0.845 -1.35 -0.31", "O12 1.463 -2.761 1.842 -1.33 -0.22", "O13 -3.161 -0.304 -0.248 -1.34 +0.28", "Hf14 2.982 1.457 0.645 +2.63 +0.19", "O15 -1.788 0.271 2.128 -1.35 +0.34", "O16 1.488 2.404 1.814 -1.34 +0.17", "O17 -1.878 0.354 -2.787 -1.32 +0.33", "Hf18 0.177 3.753 0.593 +2.65 +0.36", "O19 1.449 2.336 -3.339 -1.34 +0.44", "O20 -3.865 2.381 1.797 -1.31 +0.36"]}, "references": {"N_O(-1)": "One N lies on a 4-fold site of O, with 2 Hf at 2.09 to 2.18 Å, 2 Zr at 2.10 to 2.17 Å and 4 O at 2.57 to 2.69 Å. The site of O that holds N is of kind 1 of 4, which has 2 Hf at 2.12 to 2.24 Å and 2 Zr at 2.15 to 2.26 Å in the perfect crystal.", "Sr_Hf(-2)": "One Sr lies on a 7-fold site of Hf, with 8 O at 2.26 to 3.09 Å."}, "primitive_cell_Å": ["0.0000 5.0511 0.0000", "-0.0077 0.0000 5.0781", "5.2654 0.0000 -0.0080"], "supercell_matrix": [[-2, 1, -1], [1, -2, -1], [-1, -2, 1]], "nearest_image_Å": 12.5}, "run_times": ["r²SCAN relaxation in VASP, with core levels and a triplet's single point, 3 runs (144 atoms): 1,014 to 1,385 s each on 16 vCPUs (AMD EPYC, Intel Xeon).", "r²SCAN relaxation of the perfect cell in VASP, with core levels (144 atoms): 748 s on 16 vCPUs (AMD EPYC).", "r²SCAN single point in VASP, and its Bader charges in critic2, 4 runs (144 atoms): 196 to 322 s each on 16 vCPUs (AMD EPYC, Intel Xeon).", "r²SCAN single points without a core hole and with each, in VASP, from a semilocal warm-up, 4 runs (144 atoms): 310 to 1,071 s each on 16 vCPUs (AMD EPYC, Intel Xeon).", "HSE06 single point without a core hole, in VASP, from a semilocal warm-up, 4 runs (144 atoms): 1,232 to 1,847 s each on 16 vCPUs (AMD EPYC).", "HSE06 single point with a core hole, in VASP, from a semilocal warm-up, 9 runs (144 atoms): 887 to 1,476 s each on 16 vCPUs (AMD EPYC, Intel Xeon).", "PBEsol single points without a core hole and with each, in VASP, from a semilocal warm-up, 4 runs (144 atoms): 316 to 459 s each on 16 vCPUs (AMD EPYC, Intel Xeon).", "PBEsol single point without a core hole, in VASP, from a semilocal warm-up (144 atoms): 122 s on 16 vCPUs (AMD EPYC)."]}